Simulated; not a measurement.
{"formula": "Sr4RhSb", "space_group": "C2/c", "property": "electric field gradients and quadrupole couplings", "method": {"name": "r²SCAN", "program": "dft", "known_error": "These runs use the DFT code's usual PAW data, as the ground state did."}, "notes": ["The gradients are for atoms at rest. Vzz is the tensor's principal value of largest size. A coupling is the size of eQVzz/h, for the isotope's tabulated quadrupole moment Q (Stone, IAEA, INDC(NDS)-0833, 2021). A site's number counts its element's sites in the structure's order.", "Spin–orbit coupling is left out, which can move the gradients at and beside Sb. In our tests it moved some heavy elements' by next to nothing, and Bi's in Bi₂Se₃ by over half.", "The gradients are those of the magnetic state, whose order, uneven filling of the orbitals or slight distortion can give a site a gradient or an asymmetry that the structure's symmetry forbids. Where it makes a site's atoms differ, the largest is given. An NQR line leaves out the hyperfine field of that order, which would split it."], "caution": "Some of these results are doubtful; see the notes after them.", "values": {"sites": {"Sr1": {"Vzz_1e21_V_per_m2": -3.1, "asymmetry": 0.32, "isotope": "87Sr", "quadrupole_coupling_size_MHz": 22.9, "highest_NQR_line_MHz": 3.78}, "Sr2": {"Vzz_1e21_V_per_m2": -5.93, "asymmetry": 0.86, "isotope": "87Sr", "quadrupole_coupling_size_MHz": 43.7, "highest_NQR_line_MHz": 6.83}, "Rh": {"Vzz_1e21_V_per_m2": -7.12, "asymmetry": 0.93}, "Sb": {"Vzz_1e21_V_per_m2": 6.52, "asymmetry": 0.45, "Vzz_axis": "at 62° to its shortest bond (to Sr)", "isotope": "121Sb", "quadrupole_coupling_size_MHz": 85.6, "highest_NQR_line_MHz": 24.8}}}, "structure": {"cell": {"a": 9.988, "b": 14.675, "c": 6.984, "beta": 121.51}, "sites": [["Sr", "8f", 0.117, 0.1725, 0.0854], ["Sr", "8f", 0.2198, 0.4423, 0.2957], ["Rh", "4e", 0, 0.0005, 0.25], ["Sb", "4e", 0, 0.6329, 0.25]], "relaxed_in": "r²SCAN", "starting_structure": "a calculated one from the Alexandria database"}, "ground_state": {"method": "r²SCAN", "program": "dft", "energy_above_hull_meV_per_atom": 57, "magnetic_order": "ferromagnetic", "kind_of_order_is_decided_in_this_method": false}, "notes_on_the_results": {"notes": ["At Sr1, Sr2 and Rh, a coarser mesh of k-points may change the gradient by up to a quarter, or by 0.04 × 10²¹ V/m² where it is small.", "Where the asymmetry is near 1, Vzz's sign and axis say little.", "The remaining notes are on the crystal's structure and ground state.", "DFT often gives a metal weak moments that the real one lacks, so this one's may not be real."]}, "run_times": {"this_property": ["r²SCAN single point with electric field gradients (12 atoms, 441 k-points, spin-polarised): 3.2 min on 16 vCPUs (Intel Xeon).", "r²SCAN single point with electric field gradients on a coarser k-mesh as a check (12 atoms, 245 k-points, spin-polarised): 3.0 min on 16 vCPUs (Intel Xeon).", "Together these used 98 vCPU-minutes."]}}